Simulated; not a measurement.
{"step": "Zn(C2H5)(dmap)* → Zn(dmap)* + C2H5*", "abbreviations": {"dmap": "1-dimethylamino-2-propoxide, C5H12NO"}, "face": "Ni(111)", "about": "Part of a network of reactions for the thermal atomic layer deposition of Ni on itself. The slab was cut from the crystal at rev-vdW-DF2's lattice (a = 3.497 Å), and is 6.1 Å thick, with its lowest 50% of atoms held. It's a magnet in rev-vdW-DF2, with up to 0.7 μB on an atom, and the learned potentials that proposed its structures take no spin. In rev-vdW-DF2's tests of this slab with Cl, CO and an adatom, a finer k-mesh than the energies' moved an energy of adsorption by up to 0.01 eV (0.8%), a wider cell (where the site was the same) by 0.007 eV (0.4%), and more held layers by 0.01 eV (0.6%), where the percentages are of those energies' mean size. r²SCAN+rVV10 makes the clean slab a stronger magnet than rev-vdW-DF2 does (0.81 μB an atom against 0.65), and can stand apart on it: counted from CH₄ and H₂, it puts a C atom 0.48 eV higher, against at most 0.13 on the pure metals without spin.", "method": "Plane-wave PAW DFT in our DFT code. rev-vdW-DF2 made the structures and vibrations, from starts that learned potentials proposed, and r²SCAN+rVV10, optB88-vdW and RPBE are single points on those structures. optB88-vdW is close kin to rev-vdW-DF2, so their agreement shows little, and RPBE has no dispersion, so it binds large fragments too weakly. A star marks what is adsorbed. Each fragment is alone in its cell on a clean face, where a film that grows is crowded and rough. Energies are electronic, with no zero-point energy unless they say so. The slab is Ni100, with its lowest 50 atoms held, in a cell of 1.32 nm² by 25 Å, with a dipole correction. Its k-mesh is 2×2 shifted for structures and 2×2 shifted for energies, which are extrapolated from a Gaussian smearing of 0.2 eV. Each energy had a search for lower electronic states. rev-vdW-DF2's also tested for a magnet, and the other methods have spin only where it found one. Wavenumbers are with the slab held still, so by the reduced mass the stretch of a bond to one of its atoms is too low, by up to about half where that atom is much the lighter. Reactants and products are each at their lowest found, and apart, from runs that aren't among those timed here. Free molecules and solids were relaxed in rev-vdW-DF2 too, in cells and meshes of their own, and each method has one cutoff for them and the slab. Atoms count as bonded within 1.22 times the sum of their covalent radii plus 0.1 Å, and hollows of different stacking aren't told apart.", "search": "The learned potential PET-MAD began 18 scans and 40 guesses with the bonds half made, and refined the lowest, which it also tried at 24 other places. Another learned potential climbed from 32 copies of the lowest tops. DFT tried 3 of the lowest paths, and a lower one may exist. Moves between sites and conformers are taken to be faster than the step. One calculator jumped between all these structures, which is the likely cause of any warning on its trajectory's energy.", "known_errors": ["Against 15 barriers of small molecules on Ru, Rh, Ir and NiAl, derived from measurements (three are those of functionals that match molecular beams, one of them RPBE), the mean absolute error was 0.41 eV (46% of the mean size) in rev-vdW-DF2, 0.50 (55%) in r²SCAN+rVV10, 0.35 (39%) in optB88-vdW and 0.16 (18%) in RPBE. On average rev-vdW-DF2 put the 7 from the gas 0.56 eV (77%) too low, the 5 splittings on the surface 0.29 eV (31%) too low and the 3 recombinations 0.28 eV (22%) too high. In rev-vdW-DF2, 29 differences between them of over 0.2 eV (0.87 on average) were 58% off, and 86% had the right sign. So rev-vdW-DF2 missed our pass mark (0.2 eV and 25%, with differences under 50% off and 85% right in sign). RPBE met it. Trends between faces are barely tested. No measured case had a halogen, a precursor or a large ligand, or was on Mo or a silicide.", "In all 26 whole reactions that were checked against tabulated enthalpies (of metal halides, carbonyls and RuO₄), all four methods put the way from the gaseous precursor to the film too far uphill, by a mean 1.6 to 1.9 eV a molecule (47% to 57% of the mean size). Their spread doesn't show this error, and how it's shared among the steps is unknown.", "A random 162 steps were searched again on PET-MAD alone, about three times as hard and from another seed. In rev-vdW-DF2 its top was over 0.1 eV lower (about 14% of a typical barrier) in 24, and that much higher in 11. Only 10 of the lower ones were converged saddles that lead to the products, and those were at most 0.5 eV lower.", "As a test of the program alone, VASP made r²SCAN+rVV10 single points on the same structures for 1099 steps of smaller fragments without spin. Its barriers differed from our DFT code's by a mean 0.004 eV (0.6% of their mean size), and by at most 0.03."], "outcome": "The top is a saddle that was converged on DFT's forces, with a negative curvature along its mode. DFT relaxations from its two sides gave the structures before and after it. Those could stop at 0.05 eV/Å, so either may be a shelf and no true minimum.", "top_above_the_reactants_eV": {"rev-vdW-DF2": 0.29, "r²SCAN+rVV10": 0.19, "optB88-vdW": 0.34, "RPBE": 0.55, "range": "0.36 eV, 105% of their mean size (0.15 eV without RPBE)"}, "top_above_the_free_molecule_eV": {"rev-vdW-DF2": -2.02, "r²SCAN+rVV10": -2.64, "optB88-vdW": -2.11, "RPBE": 0.24, "range": "2.88 eV, 164% of their mean size (0.62 eV without RPBE)", "signs": "differ, but only by RPBE's"}, "reaction_energy_eV": {"rev-vdW-DF2": -0.24, "r²SCAN+rVV10": -0.35, "optB88-vdW": -0.11, "RPBE": 0.01, "range": "0.36 eV, 203% of their mean size (0.24 eV without RPBE)", "signs": "too near zero to tell"}, "rates": {"about": "By transition-state theory, at kT/h over the highest in free energy of the top and the two sides, with no tunnelling, diffusion or count of equivalent paths. Where two fragments meet, a constant is per site, and is to be multiplied by both coverages. The adsorbate's atoms vibrate harmonically on a rigid slab, with imaginary modes and those under 50 cm⁻¹ raised to that, which understates the entropy of what is loosely bound.", "°C": [200, 300, 400], "forward": {"rev-vdW-DF2_zero_point_change_to_the_top_eV": -0.03, "rev-vdW-DF2_prefactor_over_the_top_at_300_°C_per_s": "1.3e+12", "log10_rate_constant_per_s": {"rev-vdW-DF2": [9.3, 9.8, 10.2], "r²SCAN+rVV10": [10.4, 10.7, 10.9], "optB88-vdW": [8.8, 9.4, 9.8], "RPBE": [6.6, 7.6, 8.3], "range": [3.8, 3.1, 2.6], "range_without_RPBE": [1.6, 1.3, 1.1]}}, "backward": {"rev-vdW-DF2_zero_point_change_to_the_top_eV": 0.01, "rev-vdW-DF2_prefactor_over_the_top_at_300_°C_per_s": "2.9e+12", "log10_rate_constant_per_s": {"rev-vdW-DF2": [6.6, 7.7, 8.4], "r²SCAN+rVV10": [6.6, 7.6, 8.4], "optB88-vdW": [7.4, 8.3, 9.0], "RPBE": [6.6, 7.6, 8.3], "range": [0.8, 0.7, 0.7], "range_without_RPBE": [0.8, 0.7, 0.6]}}, "from_the_gas": {"about": "Of an ideal gas that is trapped at every collision, and then either leaves or takes this step, on 15 sites a nm².", "collisions_per_site_and_s_at_10_Pa": [5800.0, 5200.0, 4800.0], "log10_chance_per_collision": {"rev-vdW-DF2": [0.0, 0.0, 0.0], "r²SCAN+rVV10": [0.0, 0.0, 0.0], "optB88-vdW": [0.0, 0.0, 0.0], "RPBE": [-9.7, -9.1, -8.7], "range": [9.7, 9.1, 8.7], "range_without_RPBE": [0.0, 0.0, 0.0]}}}, "in_rev-vdW-DF2": {"apart": {"Zn(C2H5)(dmap)*": "Zn to 3 Ni; O to 3 Ni", "Zn(dmap)*": "Zn to 3 Ni; O to 3 Ni", "C2H5*": "C to 3 Ni"}, "along_the_path": {"before": {"eV_against_the_top_on_the_structures_mesh": -0.22, "parting_Zn1–C2_Å": 2.02, "bonded": "Zn to 3 Ni; O to 3 Ni"}, "top": {"eV_against_the_top_on_the_structures_mesh": 0.0, "parting_Zn1–C2_Å": 2.18, "bonded": "Zn to 3 Ni; C to 1 Ni; O to 3 Ni"}, "after": {"eV_against_the_top_on_the_structures_mesh": -0.22, "parting_Zn1–C2_Å": 3.26, "bonded": "Zn to 3 Ni; C to 2 Ni; H to 1 Ni; O to 3 Ni"}}, "at_the_top": {"bonds_to_the_slab_Å": {"Zn1–Ni(s)": [2.3, 2.31, 2.69], "C2–Ni(s)": [2.22], "O15–Ni(s)": [1.98, 1.98, 2.04]}, "own_bonds_Å": {"Zn1–C2": 2.18, "C2–C5": 1.53, "C9–C13": 1.52, "C13–O15": 1.44, "C13–C16": 1.53, "Zn1–N19": 2.08, "C16–N19": 1.5, "N19–C20": 1.48, "N19–C24": 1.49}, "bader_charge_e": -0.11, "bader_charges_e": {"Zn1": 0.64, "C2": -0.3, "C5": 0.02, "C9": 0.01, "C13": 0.48, "O15": -1.05, "C16": 0.27, "N19": -0.96, "C20": 0.3, "C24": 0.28}, "work_function_eV": {"clean": 5.34, "with_it": 3.42}, "d_band_centre_of_the_bonded_atoms_when_clean_eV": -1.46, "moment_of_the_cell_μB": {"clean": 64.57, "with_it": 63.52}, "largest_move_of_a_slab_atom_Å": 0.25, "wavenumbers_cm-1": "53i 41 66 74 81 87 109 141 152 171 178 190 204 223 234 248 263 273 298 311 336 341 409 450 463 476 521 534 818 824 841 897 901 917 971 974 1003 1037 1066 1087 1096 1105 1152 1169 1172 1219 1264 1282 1303 1349 1354 1362 1366 1394 1402 1417 1419 1423 1427 1432 1432 1440 1454 1457 2799 2872 2880 2888 2895 2910 2916 2920 2934 2940 2944 2989 2990 3006 3011 3025 3047", "structure_Å": "Zn1 0.00 0.00 1.90; C2 -2.12 0.21 2.37; H3 -1.90 -0.63 3.06; H4 -3.12 -0.10 1.98; C5 -2.24 1.55 3.10; H6 -2.70 2.30 2.44; H7 -2.88 1.46 4.00; H8 -1.27 1.97 3.41; C9 2.02 -4.12 3.19; H10 3.05 -4.07 2.79; H11 2.07 -4.25 4.28; H12 1.53 -5.00 2.75; C13 1.25 -2.86 2.84; H14 0.23 -2.93 3.26; O15 1.09 -2.75 1.41; C16 1.99 -1.62 3.37; H17 2.77 -1.37 2.63; H18 2.48 -1.86 4.33; N19 1.15 -0.40 3.58; C20 0.32 -0.56 4.79; H21 0.96 -0.71 5.68; H22 -0.30 0.34 4.94; H23 -0.35 -1.43 4.69; C24 2.06 0.76 3.76; H25 1.47 1.67 3.94; H26 2.73 0.58 4.62; H27 2.65 0.90 2.85; Ni(s) 1.09 0.18 -0.12; Ni(s) -0.25 -1.97 0.09; Ni(s) -1.57 0.16 0.22; Ni(s) 2.32 -1.99 0.05; Ni(s) 1.02 -4.20 0.05"}}, "notes": ["Whatever has over nine atoms other than H is in a wider cell than the rest. Each energy is taken against its own cell's clean slab.", "No barrier was sought between the gas and its adsorbed state."], "run_times": ["a search for a fragment's poses with the learned potential PET-MAD (127 atoms): 1,354 s on 16 vCPUs (AMD EPYC).", "a search for a step's saddles with the learned potential PET-MAD (127 atoms): 1,874 s on 16 vCPUs (AMD EPYC).", "rev-vdW-DF2 search for a saddle and its ends in our DFT code, with the learned potential PET-MAD choosing the steps (127 atoms): 7,807 s on 16 vCPUs (Intel Xeon).", "rev-vdW-DF2 relaxation of a slab in our DFT code (100 atoms): 535 s on 16 vCPUs (Intel Xeon).", "rev-vdW-DF2 single point on a slab in our DFT code, with a search for lower electronic states, 3 runs (100 to 127 atoms): 296 to 577 s each on 16 vCPUs (AMD EPYC, Intel Xeon).", "r²SCAN+rVV10 single point on a slab in our DFT code, with a search for lower electronic states, 2 runs (100 to 127 atoms): 732 to 831 s each on 16 vCPUs (Intel Xeon).", "optB88-vdW single point on a slab in our DFT code, with a search for lower electronic states, 2 runs (100 to 127 atoms): 278 to 526 s each on 16 vCPUs (AMD EPYC, Intel Xeon).", "RPBE single point on a slab in our DFT code, with a search for lower electronic states, 2 runs (100 to 127 atoms): 389 to 911 s each on 16 vCPUs (Intel Xeon).", "searches for saddles and their ends with a learned potential, and not DFT (127 atoms): 25 s on one shared H100.", "rev-vdW-DF2 force constants of an adsorbate by finite differences in our DFT code, 5 runs (127 atoms): 1,118 to 2,871 s each on 16 vCPUs (AMD EPYC)."]}